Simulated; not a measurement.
{"formula": "Cu2OF2", "space_group": "Fddd", "property": "relaxed structure and formation energy", "method": {"name": "r²SCAN+U (U = 3 eV on Cu)", "program": "dft", "known_error": "On oxides, oxysalts and halides of mono- and divalent Cu in our tests, each left out of the fit of its elements' energies, it missed measured formation enthalpies by 0.02 eV per atom on average. Its competing phases and elements may have used any of our builds. Put on one zero, their energies agreed within 0.13 meV per atom in nine of ten, but about one magnetic run in fifty ended in another state."}, "notes": ["The hull is built from a list of measured and predicted phases of these elements, in the same method. Most of those were relaxed by a learned potential and then loosely by DFT, which in a few left the potential's cell as it was.", "The energies of the metals with a U, and of O₂, F₂ and Cl₂, each have a shift that is fitted to measured formation enthalpies.", "The formation energy is relative to Cu's fitted energy, O₂'s fitted energy and F₂'s fitted energy.", "Its gap is called direct or indirect in the zone of the magnetic cell, which is twice as large as the crystal's primitive cell and folds its bands.", "In our tests on five chlorides and bromides, the gap in r²SCAN with a U was up to 1.5 eV too narrow. We have tested no fluoride, whose gap may be several eV too narrow.", "r²SCAN+U can choose the wrong magnetic order, or give one to a crystal that really has none."], "caution": "Some of these results are doubtful; see the notes after them.", "values": {"formation_energy_eV_per_atom": -1.388, "energy_above_hull_meV_per_atom": 70, "band_gap_eV": 2.38, "gap_is_direct": false, "least_direct_gap_eV": 2.41, "density_g_per_cm3": 4.14, "volume_Å3_per_atom": 14.52, "magnetic_order": "antiferromagnetic", "kind_of_order_is_decided_in_this_method": true, "net_moment_μB_per_formula_unit": 0.0, "dimensions_of_bonding": 3, "is_polar": false, "nearest_neighbours_Å": {"Cu–O": 1.9, "Cu–F": 1.94}, "neighbours": {"Cu": "2 O at 1.90 Å and 2 F at 1.94 Å [CuO₂F₂ square, angles 85 to 95°]", "O": "4 Cu at 1.90 Å", "F": "2 Cu at 1.94 Å (94° apart)"}, "shortest_distances_of_other_pairs_Å": {"Cu–Cu": 2.82}, "lowest_mixture_of_other_formulas": [{"formula": "CuF2", "space_group": "P2_1/c", "share_of_atoms": 0.6, "formation_energy_eV_per_atom": -1.878, "structure_is_from": "the Materials Project"}, {"formula": "CuO", "space_group": "C2/c", "share_of_atoms": 0.4, "formation_energy_eV_per_atom": -0.813, "structure_is_from": "the Materials Project"}], "energy_above_that_mixture_meV_per_atom": 64}, "structure": {"origin_choice": 2, "cell": {"a": 5.975, "b": 9.576, "c": 10.154}, "sites": [["Cu", "16c", 0, 0, 0], ["O", "8a", 0.125, 0.125, 0.125], ["F", "16g", 0.125, 0.125, 0.3807]], "relaxed_in": "r²SCAN+U (U = 3 eV on Cu)", "before_relaxation": {"source": "a calculated one from the Materials Project", "space_group": "Fddd", "origin_choice": 2, "cell": {"a": 6.728, "b": 9.259, "c": 10.157}, "sites": [["Cu", "16c", 0, 0, 0], ["O", "8a", 0.125, 0.125, 0.125], ["F", "16g", 0.125, 0.125, 0.3805]]}}, "notes_on_the_results": {"notes": ["DFT reaches this structure both by itself and after a learned potential has taken the relaxation's first steps. No distortion of lower symmetry was looked for, except any that an order of spins or orbitals brings, so the crystal may be unstable against one.", "Through its 2 O and 2 F, Cu shares edges with 2 Cu, and corners with 4 Cu (Cu–O–Cu 102 to 134°).", "The crystal lies 70 meV per atom above another structure of this formula, one from our own calculations in space group C2/c. That structure has a formation energy of −1.458 eV per atom and 11.1 Å³ per atom, and is listed with 10 atoms in its primitive cell. On its own mesh of k-points, that structure's gap is 2.2 eV in r²SCAN+U (a full calculation may find another magnetic order, and a gap that differs by about 1 eV).", "Occupations of the d shells' natural orbitals, out of 1 for each spin, with U = 3 eV on Cu: Cu, majority 1.00 × 2, 0.99 × 2, 0.98 and minority 1.00 × 3, 0.98, 0.30.", "The electrons with a U may settle in several states, and this is the lowest that a search found in this cell."]}, "run_times": {"relaxation_and_ground_state": ["r²SCAN+U single point, 21 runs: from 6 s (10 atoms, 4×4×4 k-mesh, light settings) to 63 s (20 atoms, 128 k-points, spin-polarised) on 4 vCPUs, summing to 5.9 min.", "r²SCAN+U single point, 4 runs (spin-polarised, light settings): from 7 s (10 atoms, 192 k-points) to 13 s (20 atoms, 96 k-points) on 16 vCPUs (AMD EPYC), summing to 38 s.", "r²SCAN+U search for the lowest filling of the orbitals, 3 runs (3×3×3 k-mesh, spin-polarised, light settings): from 34 s (20 atoms) to 1.7 min (10 atoms) on 4 vCPUs (Intel Xeon), summing to 3.8 min.", "r²SCAN+U relaxation, 4 runs (spin-polarised): from 13 s (10 atoms, 36 k-points, 6 steps) to 2.9 min (20 atoms, 128 k-points, 6 steps) on 4 vCPUs (Intel Xeon), summing to 3.8 min.", "r²SCAN+U relaxation, 2 runs (20 atoms, 32 k-points, spin-polarised): 7 s (2 steps) and 10 s (7 steps) on 16 vCPUs (AMD EPYC).", "r²SCAN+U single point with band energies (20 atoms, 128 k-points, bands at 55 k-points, spin-polarised): 4 s on one H100 GPU.", "r²SCAN+U single point with band energies (20 atoms, 128 k-points, bands at 16 k-points, spin-polarised): 19 s on 16 vCPUs (AMD EPYC).", "r²SCAN+U single point with band energies (20 atoms, 128 k-points, bands at 7 k-points, spin-polarised): 31 s on 4 vCPUs (AMD EPYC 9R45).", "Together these used 76 vCPU-minutes and 4 s of an H100."]}}